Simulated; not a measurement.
{"formula": "NaScCrCl6", "space_group": "C2/c", "property": "Bader charges", "method": {"name": "r²SCAN+U+rVV10 (U = 1 eV on Cr), with Bader's analysis of the density", "program": "our DFT code", "known_error": "In our tests on over 100 crystals, our DFT code's and VASP's mean charges of an element differed by 0.01 e in the median, and by about 0.3 e at most, in perchlorates, where our DFT code's match a calculation with all the electrons."}, "notes": ["A Bader charge is not an oxidation state: in a salt it's usually smaller, and in an alloy it also counts how the atoms share the space.", "Our own script averages the atoms' charges, and gives any maximum of the density on a bond between two like atoms of a non-metal or metalloid to those atoms.", "The remaining notes are on the crystal's structure and ground state.", "In our tests on five chlorides and bromides, the gap in r²SCAN with a U was up to 1.5 eV too narrow.", "r²SCAN+U+rVV10 can choose the wrong magnetic order, or give one to a crystal that really has none.", "With a U, an order of the d orbitals can distort a crystal far more than it really does."], "caution": "The crystal's structure or ground state is in some doubt; see the notes after the results.", "structure": {"cell": {"a": 6.563, "b": 10.814, "c": 12.074, "beta": 92.14}, "sites": [["Na", "4a", 0, 0, 0], ["Sc", "4e", 0, 0.3294, 0.25], ["Cr", "4e", 0, 0.6683, 0.25], ["Cl", "8f", 0.1371, 0.4944, 0.8677], ["Cl", "8f", 0.1641, 0.1805, 0.3743], ["Cl", "8f", 0.1794, 0.1754, 0.8601]], "relaxed_in": "r²SCAN+U+rVV10 (U = 1 eV on Cr)", "starting_structure": "a calculated one from the Alexandria database"}, "values": {"mean_charges_e": {"Na": 0.89, "Sc": 2.02, "Cr": 1.4, "Cl": -0.72}, "mean_basin_volumes_Å3": {"Na": 9.3, "Sc": 9.6, "Cr": 11.4, "Cl": 30.6}}, "ground_state": {"method": "r²SCAN+U+rVV10", "program": "our DFT code", "energy_above_hull_meV_per_atom": 4, "magnetic_order": "ferromagnetic", "kind_of_order_is_decided_in_this_method": false}, "notes_on_the_results": {"notes": ["The remaining notes are on the crystal's structure and ground state.", "The crystal's relaxation began in space group P-31c with 18 atoms in the primitive cell, and didn't keep that symmetry.", "The magnetic order is undecided, since the lowest states are too close to rank with confidence."]}, "run_times": {"this_property": ["Our DFT code, r²SCAN+U+rVV10 single point with Bader charges (18 atoms, 108 k-points, spin-polarised): 64 s on 16 vCPUs (Intel Xeon)."]}}